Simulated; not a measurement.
{"formula": "Mn3C2", "space_group": "R-3c", "property": "relaxed structure and formation energy", "method": {"name": "r²SCAN", "program": "dft", "known_error": "On magnetic metals in our tests, it missed measured formation enthalpies by 0.08 eV per atom and volumes by 2% on average. Its competing phases and elements may have used any of our builds. Put on one zero, their energies agreed within 0.13 meV per atom in nine of ten, but about one magnetic run in fifty ended in another state."}, "notes": ["A learned potential took the relaxation's first steps, and DFT finished it. No distortion of lower symmetry was looked for, except any that an order of spins or orbitals brings, so the crystal may be unstable against one.", "The hull is built from a list of measured and predicted phases of these elements, in the same method. Most of those were relaxed by a learned potential and then loosely by DFT, which in a few left the potential's cell as it was.", "In our tests the cohesive energies of 22 transition metals missed by 0.4 eV per atom on average, and a compound carries its elements' errors in proportion.", "The states at the Fermi level are averaged over about 0.1 eV.", "r²SCAN can give a metal moments that are too large, or that the real one lacks, and can choose the wrong order."], "structure": {"cell": {"a": 4.987, "c": 13.293}, "sites": [["Mn", "18e", 0.3176, 0, 0.25], ["C", "12c", 0, 0, 0.1543]], "relaxed_in": "r²SCAN", "before_relaxation": {"source": "a calculated one from the Alexandria database", "space_group": "R-3c", "cell": {"a": 4.972, "c": 13.289}, "sites": [["Mn", "18e", 0.3168, 0, 0.25], ["C", "12c", 0, 0, 0.1541]]}}, "values": {"formation_energy_eV_per_atom": -0.008, "energy_above_hull_meV_per_atom": 61, "cohesive_energy_eV_per_atom": 4.99, "band_gap_eV": 0.0, "states_at_fermi_level_per_eV_per_atom": 0.24, "unenhanced_sommerfeld_coefficient_mJ_per_K2_per_mol_of_atoms": 0.57, "density_g_per_cm3": 6.57, "volume_Å3_per_atom": 9.54, "magnetic_order": "ferromagnetic", "kind_of_order_is_decided_in_this_method": true, "net_moment_μB_per_formula_unit": 6.77, "dimensions_of_bonding": 3, "is_polar": false, "nearest_neighbours_Å": {"Mn–C": 1.95}, "neighbours": {"Mn": "4 C (2 at 1.95 and 2 at 2.03 Å) and 12 Mn at 2.73 to 2.95 Å", "C": "6 Mn (3 at 1.95 and 3 at 2.03 Å)"}, "lowest_mixture_of_other_formulas": [{"formula": "Mn2C", "space_group": "Pnnm", "share_of_atoms": 0.9, "formation_energy_eV_per_atom": -0.077, "structure_is_by_analogy": true}, {"formula": "C", "share_of_atoms": 0.1}], "energy_above_that_mixture_meV_per_atom": 61}, "notes_on_the_results": {"notes": ["Through its 4 C, Mn shares edges with 4 Mn, and corners with 12 Mn (Mn–C–Mn 89 to 170°).", "The formation energy is relative to antiferromagnetic δ-Mn (lower in r²SCAN than its usual form) and graphite.", "Another structure of this formula, one built by analogy with a form of Cr₃C₂, in space group Pnma, lies 25 meV per atom above the crystal.", "Its electrons could fill whole bands, but these overlap the next by at least 0.90 eV."]}, "run_times": {"relaxation_and_ground_state": ["The learned potential PET-OMat, first guess at the structure, which DFT may not use (10 atoms): 12 s on 4 vCPUs (AMD EPYC).", "r²SCAN single point, 8 runs (10 atoms): from 8 s (100 k-points, spin-polarised) to 23 s (432 k-points, spin-polarised, light settings) on 4 vCPUs (AMD EPYC), summing to 2.0 min.", "r²SCAN single point, 13 runs (spin-polarised): from 5 s (20 atoms, 256 k-points, light settings) to 38 s (40 atoms, 128 k-points, light settings) on 16 vCPUs (AMD EPYC), summing to 2.8 min.", "r²SCAN relaxation, 4 runs (spin-polarised): from 10 s (10 atoms, 432 k-points, 7 steps) to 60 s (20 atoms, 200 k-points, 7 steps) on 16 vCPUs, summing to 2.2 min.", "r²SCAN single point (20 atoms, 48 k-points, spin-polarised): 19 s on 4 vCPUs (AMD EPYC).", "r²SCAN relaxation (20 atoms, 200 k-points, spin-polarised, 6 steps): 35 s on 16 vCPUs (AMD EPYC).", "r²SCAN single point with band energies (10 atoms, 1,024 k-points, bands at 247 k-points, spin-polarised): 15 s on 16 vCPUs (AMD EPYC).", "Together these used 1.7 vCPU-hours."]}}